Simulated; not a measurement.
{"formula": "SrPb2USe6", "space_group": "R3", "property": "Bader charges", "method": {"name": "r²SCAN+rVV10, with Bader's analysis of the density", "program": "our DFT code", "known_error": "In our tests on over 100 crystals, our DFT code's and VASP's mean charges of an element differed by 0.01 e in the median, and by about 0.3 e at most, in perchlorates, where our DFT code's match a calculation with all the electrons."}, "notes": ["A Bader charge is not an oxidation state: in a salt it's usually smaller, and in an alloy it also counts how the atoms share the space.", "Our own script averages the atoms' charges, and gives any maximum of the density on a bond between two like atoms of a non-metal or metalloid to those atoms.", "The values leave out spin–orbit coupling.", "The remaining notes are on the crystal's structure and ground state.", "Without spin–orbit coupling, the gap in r²SCAN+rVV10 of a compound of Pb, Bi or Po can be far wider than the real one, as it is in PbTe and Bi₂Te₃.", "With spin–orbit coupling a gap in r²SCAN+rVV10 is usually too narrow, so it needn't be nearer the real one than the gap without."], "structure": {"cell": {"a": 7.49, "c": 19.357}, "sites": [["Sr", "3a", 0, 0, 0], ["Pb", "3a", 0, 0, 0.1992], ["Pb", "3a", 0, 0, 0.7105], ["U", "3a", 0, 0, 0.5096], ["Se", "9b", -0.0002, 0.716, 0.5964], ["Se", "9b", 0.0549, 0.3491, 0.1008]], "relaxed_in": "r²SCAN+rVV10", "starting_structure": "a calculated one from the Alexandria database"}, "values": {"mean_charges_e": {"Sr": 1.52, "Pb": 1.0, "U": 2.01, "Se": -0.92}, "mean_basin_volumes_Å3": {"Sr": 19.8, "Pb": 26.8, "U": 19.0, "Se": 36.7}}, "ground_state": {"method": "r²SCAN+rVV10", "program": "our DFT code", "energy_above_hull_meV_per_atom": 131, "magnetic_order": "none"}, "run_times": {"this_property": ["Our DFT code, r²SCAN+rVV10 single point with Bader charges (10 atoms, 5×5×5 k-mesh): 63 s on 4 vCPUs (Intel Xeon)."]}}